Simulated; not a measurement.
{"formula": "SnO2", "space_group": "P4_2/mnm", "property": "point defect", "of": {"defect": "C on O's site"}, "method": {"name": "DD-RSH-CAM supercell at one k-point, with the atoms held where r²SCAN left them after a search in PBEsol, and corrected for its size", "program": "VASP 6.6.1, with our DFT code for the band gap and the permittivities, and pydefect 0.10.1 for the correction", "known_error": "Four deep acceptors' levels were 0.4 to 1.2 eV deeper than measured."}, "notes": ["Charges from +4 to −2 were calculated, in a supercell of 72 atoms whose images lie 9.5 Å apart. There, at one mean-value k-point, away from Γ, VASP relaxed 22 defect structures with PBEsol, and then, with r²SCAN, the best at each charge that the defect held. A relaxation stops, often at its first step in the second functional, once it is predicted to gain under 4 meV more in the first or 8 meV in the second, and that gain is counted. One that runs out of steps may have up to 50 meV left. The size correction (after Kumagai and Oba) uses a static permittivity of 9.6 to 11.9 by axis.", "In our tests on nine oxides of Zn, Cd or main-group metals, DD-RSH-CAM's gap was always wider than the measured one, by 0.7 eV on average. So this gap may be too wide, and levels may lie nearer one edge or both than is given.", "The remaining notes are on the crystal's structure and ground state.", "The gap of an oxide of Zn, Cd, In or tetravalent Sn in r²SCAN is often half the real one."], "caution": "Some of these results are doubtful; see the notes after them.", "structure": {"cell": {"a": 4.76, "c": 3.201}, "sites": [["Sn", "2a", 0, 0, 0], ["O", "4f", 0.3059, 0.3059, 0]], "relaxed_in": "r²SCAN", "starting_structure": "a calculated one from the Materials Project"}, "values": {"host_band_gap_eV": 4.14, "stable_charges": null, "transition_levels": [{"charges": "+4/-1", "above_valence_band_eV": null, "below_conduction_band_eV": null}]}, "ground_state": {"method": "r²SCAN", "program": "our DFT code", "energy_above_hull_meV_per_atom": 0, "magnetic_order": "none"}, "notes_on_the_results": {"notes": ["VASP then ran DD-RSH-CAM on eight of the defect's structures and on the perfect cell, with the atoms held. Those are the states that were stable in r²SCAN or might become so, and the hybrid hasn't tested any other charge. The valence-band top is the perfect cell's highest level, moved by r²SCAN's step from its k-point to the true top, and the gap of 4.1 eV is DD-RSH-CAM's by our DFT code. These values leave out spin–orbit coupling, which hardly changes the ground state's gap. DD-RSH-CAM's share of exact exchange falls from 100% at short range to 24% at long range, which is the inverse of the crystal's electronic permittivity, and is half way between at 0.3 Å.", "As the Fermi level rises through the gap, the defect's charge seems to go from +4 to −1. (+4/−1) isn't settled: at a charge of +2, a further electron may well be held like the one before it, but this method can't show by how much. The charge of −1 may not be stable at all, since the state at a charge of +2 may lie lower.", "Counting from the valence-band top, the study from r²SCAN's energies, in HSE06's gap of 2.8 eV, has (+4/0) unsettled at 2.03 eV; (0/−1) at 2.07 eV. That puts (0/−1) 0.77 eV below HSE06's conduction-band bottom. Not all of that study's levels are settled.", "At a charge of −1, with one unpaired electron and 78% of the atoms' spin on one C, it has 3 Sn at 2.07 Å, where O had 3 Sn at 2.06 Å. At a charge of +4, it has 4 O at 1.39 to 1.43 Å, where O had 3 Sn at 2.06 Å (of which 3 Sn are now 2.83 to 4.95 Å away), and lies 3.0 Å off the site, and one Sn atom has moved 0.8 Å away from the defect's site.", "At a charge of +4, DD-RSH-CAM leaves a force of 1.0 eV/Å, net of any in the perfect cell, on an atom, so that state might gain up to some tenths of an eV by relaxing.", "These further numbers aren't settled. By DD-RSH-CAM's own states, at +4, +3, +2, +1, 0, −1 and −2, (+4/−1) lies 0.98 eV below the conduction-band bottom, and (+3/+2) lies 0.04 eV inside the conduction band.", "No charge more positive than +4 was calculated, though it may reach one, so a level may be missing. At a charge of +4 it has moved so far that it is really an interstitial beside a vacancy. Only the nearest neighbours are listed, so longer bonds may be left out.", "The remaining notes are on the crystal's structure and ground state.", "The crystal's relaxation began in space group Pnnm with 6 atoms in the primitive cell, and ended within 0.03 Å of the higher symmetry of space group P4_2/mnm."]}, "run_times": {"this_property": ["Our DFT code, r²SCAN DFPT permittivity and Born charges with their ground state (6 atoms, 192 k-points, further k-points of its own for the field's response): 25 s on 4 vCPUs (AMD EPYC).", "Our DFT code, RPA@r²SCAN dielectric matrix at one q-point with its ground state (6 atoms, 8 k-points, 651 empty bands, 150 eV screening cutoff): 7 s on 4 vCPUs (AMD EPYC).", "Our DFT code, DD-RSH-CAM single point (6 atoms, 175 k-points): 11 s on 16 vCPUs (AMD EPYC).", "Our DFT code, r²SCAN single point (6 atoms, 175 k-points): 5 s on 4 vCPUs (AMD EPYC).", "Our DFT code, HSE06 single point (6 atoms, 175 k-points): 10 s on 16 vCPUs (AMD EPYC).", "Our DFT code, r²SCAN single point with band energies (6 atoms, 250 k-points, bands at 4 k-points): 5 s on 4 vCPUs (AMD EPYC).", "Our DFT code, r²SCAN DFPT Γ-point phonons, permittivity and Born charges with their ground state (6 atoms, 192 k-points, further k-points of its own for the field's response): 42 s on 4 vCPUs (AMD EPYC).", "pydefect, finite-size charge corrections, 35 runs: 2 to 6 s each on 4 vCPUs (AMD EPYC), summing to 87 s.", "Its runs, timed or not, include those on the perfect crystal, and the semilocal search for the defect's structures."]}}